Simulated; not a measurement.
{"formula": "Li2CePaSe4", "space_group": "P2/m", "property": "band gap", "method": {"name": "HSE06, without phonons or spin–orbit coupling", "program": "dft", "known_error": "In our tests HSE06 left no gap in two magnets that are measured to have one of about 1 eV or more."}, "notes": ["The calculation keeps the crystal's symmetry, so it could miss a gap that needs orbitals or charges to order, or atoms to pair.", "The remaining notes are on the crystal's structure and ground state.", "Few compounds of Pa have been made, so a missing competing phase is likelier than usual.", "r²SCAN leaves the 4f electron of trivalent Ce at the Fermi level, which can make an insulator a metal. A partly filled 4f shell has several states in r²SCAN, and a calculation can end in one that is up to 0.1 eV per atom above the lowest.", "A partly filled 5f shell has several states in r²SCAN, and a calculation can end in one that is up to 0.1 eV per atom above the lowest, with another gap and another ranking of the magnetic orders.", "r²SCAN puts the filled 5f levels of protactinium too high and the empty ones too low, which can close a gap, and then makes its magnetic order unreliable.", "r²SCAN can give a metal moments that are too large, or that the real one lacks, and can choose the wrong order."], "caution": "Some of these results are doubtful; see the notes after them.", "structure": {"cell": {"a": 6.994, "b": 4.123, "c": 7.26, "beta": 109.93}, "sites": [["Li", "1a", 0, 0, 0], ["Li", "1f", 0, 0.5, 0.5], ["Ce", "1e", 0.5, 0.5, 0], ["Pa", "1g", 0.5, 0, 0.5], ["Se", "2m", 0.2397, 0, 0.7367], ["Se", "2n", 0.2396, 0.5, 0.25]], "relaxed_in": "r²SCAN", "starting_structure": "a calculated one from the Alexandria database"}, "values": {"band_gap_eV": 0.0}, "ground_state": {"method": "r²SCAN", "program": "dft", "energy_above_hull_meV_per_atom": 40, "band_gap_eV": 0.0, "band_gap_with_spin_orbit_eV": 0.0, "magnetic_order": "ferromagnetic", "kind_of_order_is_decided_in_this_method": false}, "notes_on_the_results": {"notes": ["It isn't counted as a half-metal in HSE06: the minority spin has a gap of 2.69 eV, but the Fermi level lies at or beyond its upper edge.", "HSE06's state is the lower of two that were found with the d or f orbitals filled differently, by 14 meV per atom.", "The remaining notes are on the crystal's structure and ground state.", "The ground state's moments on protactinium are the spins alone, without the orbital moments that spin–orbit coupling brings. The real moments on protactinium, and their order, may be quite different, or they may vanish.", "The magnetic order is undecided, since the lowest states are too close to rank with confidence.", "Spin–orbit coupling takes the ground state's density of states at the Fermi level from 0.26 to 0.44 per eV per atom."]}, "run_times": {"this_property": ["HSE06 single point with band energies, 2 runs (8 atoms, 80 k-points, bands at 6 k-points, spin-polarised): 7.7 to 68 min each on 16 vCPUs (Intel Xeon).", "PBEsol+U single point, 4 runs (8 atoms, 18 k-points, spin-polarised): 46 s to 1.9 min each on 4 vCPUs (Intel Xeon), summing to 4.7 min.", "PBEsol+U search for the lowest filling of the orbitals (8 atoms, 18 k-points, spin-polarised, light settings): 87 s on 4 vCPUs (Intel Xeon).", "Together these used 21 vCPU-hours."]}}